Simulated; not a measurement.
{"formula": "SnTcF6", "space_group": "R-3", "property": "magnetocrystalline anisotropy and orbital moments", "method": {"name": "r²SCAN with spin–orbit coupling, in the projected form, by second variation", "program": "dft", "known_error": "On insulators with first-row d³ or high-spin d⁵ ions in our tests, it missed the measured anisotropy by up to 0.35 meV per magnetic atom. On eight of those in the DFT code, second variation missed by up to 0.13 meV, which was half of that crystal's measured value, and gave the wrong sign for one with a tiny anisotropy. r²SCAN has no unique form for spins that can tilt. On 60 random magnets with small cells, in the DFT code but with older PAW data and coarser k-meshes, the spin–orbit part in its multicollinear form, which we trust less, differed from the projected form's by a median of 21%, and had the other sign for 6. In the projected form, second variation came within 10% of self-consistent runs for 56 of the 58 of those that had both."}, "notes": ["With 4d and 5d ions we have set three insulators against measurements, whose sizes are uncertain by a factor of two or three. For SrRu₂O₆ and NaOsO₃ r²SCAN gave the measured easy axis, but a smaller size, by up to about five times, or fifteen with canting left out. For (NH₄)₂ReF₆, with rubidium standing in for its ammonium, it gave about twice the size that a powder's susceptibility suggests, and the other sign.", "The anisotropy is for 0 K, and includes the dipolar energy. We haven't tested the orbital moments against measurements.", "The remaining notes are on the crystal's structure and ground state.", "r²SCAN can choose the wrong magnetic order, or give one to a crystal that really has none."], "caution": "Some of these results are doubtful; see the notes after them.", "values": {"anisotropy_constant_MJ_per_m3": -0.33, "anisotropy_energy_meV_per_magnetic_atom": -0.27, "easy_plane_at_right_angles_to": "c", "direction_is_clear_of_the_known_error": false, "orbital_moments_μB": {"spins along c": {"Tc": -0.051, "F": 0.003}, "spins along a": {"Tc": -0.054, "F": 0.003}}}, "structure": {"cell": {"a": 5.382, "c": 15.474}, "sites": [["Sn", "3a", 0, 0, 0], ["Tc", "3b", 0, 0, 0.5], ["F", "18f", 0.0002, 0.2928, 0.4262]], "relaxed_in": "r²SCAN", "starting_structure": "a guess, made by putting other elements into another crystal's structure, and relaxing or resizing it with learned potentials"}, "ground_state": {"method": "r²SCAN", "program": "dft", "energy_above_hull_meV_per_atom": 1, "magnetic_order": "antiferromagnetic"}, "notes_on_the_results": {"notes": ["In the calculated order, spins are parallel out to 5.38 Å, and opposed in all of the Tc–Tc pairs at 6.02 Å and in all at 8.08 Å. The real crystal's pattern can be another.", "Spin–orbit coupling is added to the collinear state by second variation. In r²SCAN the spin moments within atomic spheres are Tc ±1.74, F ±0.06 μB. Without spin–orbit coupling, and on a rough k-mesh, the gap is about 2.5 eV.", "The spins come out lying in the plane at right angles to c. Along c they cost 0.267 meV per magnetic atom more, so K = −0.330 MJ/m³. In our tests on insulators semilocal functionals have missed by as much as this K, so which direction is easiest is in some doubt.", "In meV per magnetic atom, the energy along a less that along c is made of −0.243 from spin–orbit coupling in second variation and −0.024 from the dipolar fields between the atoms (without a sample's shape). Half the change in each element's spin–orbit energy is Sn −0.012, Tc −0.226, F −0.006. That splits what two elements cause together equally between them, and would add up to the first part if second order were exact.", "Orbital moments are means over a site's atoms, projected on orthogonalised (Löwdin) atomic orbitals, in second variation, and positive where parallel to the atom's spin.", "The dipolar part is summed over the spin density of the run without spin–orbit coupling. It leaves out each atom's field on itself, taking an atom to be all the points that lie nearest to it. With touching spheres as the atoms, it would be −0.025 meV per magnetic atom, in place of −0.024.", "In its projected form, r²SCAN sees the spin density only along the direction that is being tested, so a tilt of the spins away from that direction has no exchange field.", "The finest k-mesh has 392 points, with a smearing of 0.05 eV. The directions are compared by their free energies at that smearing. The PAW data and the cutoff, of 627 eV, are the defaults of the DFT code.", "The remaining notes are on the crystal's structure and ground state.", "Without a U, the gap in r²SCAN of a compound with moments on an open d shell can be several times too narrow."]}, "run_times": {"this_property": ["r²SCAN single point (16 atoms, 49 k-points, spin-polarised): 13 s on 4 vCPUs (Intel Xeon).", "NumPy and SciPy, dipolar sum over the spin density: 10 s on 4 vCPUs (Intel Xeon).", "r²SCAN single point with force-theorem magnetic anisotropy, continued from the converged state, 2 runs (16 atoms, 49 k-points, spin-polarised): 59 s and 2.8 min (392-point k-mesh for the non-self-consistent bands) on 4 vCPUs (Intel Xeon).", "Together these used 17 vCPU-minutes."]}}